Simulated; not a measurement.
{"material": "amorphous Ge₁O₁.₄₅N₀.₃₆ on GaN", "family": "amorphous insulators on GaN and silicon carbide", "design": {"channel": "GaN", "host": "Ge", "guest": null, "share": 0.5, "nitrogen": 0.2}, "what": "one cell of amorphous Ge₁O₁.₄₅N₀.₃₆", "formula": "Ge42N16O60", "method": "Quenched from the melt with the learned potential PET-MAD, which also gave the vibrations, and relaxed with its cell in r²SCAN (our DFT code). The gap with vibrations is from one snapshot, so its difference from the gap at rest is noisy. A gap is at Γ. It passes over one filled level for every 20 anions, and up to as many empty ones that are spread over fewer than ten atoms. The optical permittivity is from r²SCAN in VASP.", "check_against_measurements": {"summary": "Barriers for holes were compared with 18 photoemission values from three groups, mostly of simple oxides on GaN. A change of insulator within one group's values was 0.63 eV off, against 1.03 eV for predicting no change, but among the metal oxides alone it was hardly better than predicting no change. Barriers for electrons failed the same check (1.6 eV off, no better than no change), and oxynitrides, the interface's own dipole and the other properties are unchecked.", "properties": {"barrier for holes": {"bar": "missed, with an error in a change of 0.63 eV, where 0.5 was allowed and predicting no change gives 1.03", "least_change_taken_as_resolved": "0.65 eV"}}, "failed": {"barrier for electrons": "an error in a change of 1.63 eV, against a bar of 0.50 and 1.60 for predicting no change"}}, "known_limit": "Against 12 measured cases on GaN and SiC, ten of this method's conduction edges were within about 0.8 eV, as often high as low. MgO's was about 3 eV too low, and that of an oxide of Al and Ti 1.5 eV too high. So a change in the barrier for electrons between insulators was no better than predicting none.", "caveats": ["By our own rule, a cell is partly crystallised if its cations' strongest Bragg peak is over half a perfect crystal's. Glassy ones have 0.15 to 0.4 of it, and some lie between.", "The hybrid's gaps of these glasses can miss those of real films by about 2 eV either way. Silica's is 9.9 eV against a measured 8.9 (Afanas'ev and Stesmans, 2000), and MgO's barriers on GaN are 2.3 eV for holes and 0.1 for electrons, against a measured 1.2 and 2.8 (Supardan and colleagues, 2019)."], "quench_ps": 15.3, "partly_crystallised": false, "density_g_cm3": 3.978, "optical_permittivity_zz": 3.126, "gap_ev": {"r2scan": 2.651, "hse06": 3.683, "dielectric_dependent_pbe0": 5.087, "dielectric_dependent_pbe0_with_vibrations": 4.854}, "cations": {"Ge": {"anions_around": 4.19, "median_bond_angstrom": 1.778}}, "largest_force_left_ev_angstrom": 0.042, "structure_from_learned_potential": {"lattice_angstrom": [[12.071, 0.0, 0.0], [0.0, 12.071, 0.0], [0.0, 0.0, 12.071]], "sites_fractional": [["N", 0.7344, 0.8458, 0.6563], ["O", 0.4553, 0.5555, 0.2253], ["N", 0.5141, 0.6949, 0.0387], ["O", 0.0894, 0.0497, 0.8886], ["N", 0.5582, 0.303, 0.1538], ["O", 0.064, 0.979, 0.4405], ["O", 0.903, 0.5706, 0.9394], ["Ge", 0.936, 0.2996, 0.76], ["O", 0.579, 0.4735, 0.036], ["O", 0.9598, 0.7204, 0.3381], ["O", 0.4847, 0.4275, 0.6445], ["N", 0.6122, 0.6291, 0.6628], ["O", 0.4243, 0.2254, 0.7342], ["N", 0.8493, 0.6169, 0.6891], ["Ge", 0.022, 0.5814, 0.0216], ["O", 0.2536, 0.1172, 0.4827], ["Ge", 0.7336, 0.574, 0.5913], ["Ge", 0.4825, 0.9555, 0.2483], ["O", 0.1614, 0.534, 0.5963], ["O", 0.4486, 0.0759, 0.1704], ["O", 0.2522, 0.4282, 0.7952], ["Ge", 0.507, 0.2689, 0.2902], ["Ge", 0.6105, 0.7644, 0.9481], ["Ge", 0.487, 0.569, 0.603], ["Ge", 0.5958, 0.7817, 0.6951], ["O", 0.8249, 0.1352, 0.066], ["Ge", 0.7233, 0.864, 0.1695], ["O", 0.0127, 0.1889, 0.7055], ["O", 0.3211, 0.8644, 0.7369], ["Ge", 0.7549, 0.953, 0.5506], ["Ge", 0.879, 0.2578, 0.0059], ["Ge", 0.223, 0.6838, 0.9534], ["O", 0.3658, 0.6154, 0.6643], ["O", 0.4266, 0.0153, 0.6097], ["O", 0.4534, 0.2009, 0.5186], ["O", 0.4254, 0.2156, 0.9799], ["Ge", 0.4358, 0.5667, 0.0794], ["O", 0.2988, 0.8168, 0.9477], ["N", 0.6014, 0.1659, 0.3497], ["O", 0.6546, 0.2666, 0.6626], ["Ge", 0.245, 0.2338, 0.3849], ["N", 0.2681, 0.8508, 0.5002], ["Ge", 0.5358, 0.3209, 0.7231], ["N", 0.8281, 0.2602, 0.8583], ["N", 0.0256, 0.2779, 0.0031], ["Ge", 0.7222, 0.3629, 0.8948], ["O", 0.9742, 0.8093, 0.5861], ["O", 0.6947, 0.5155, 0.2427], ["N", 0.7188, 0.4513, 0.5034], ["Ge", 0.3509, 0.1375, 0.6046], ["Ge", 0.1081, 0.0939, 0.7533], ["Ge", 0.7567, 0.3203, 0.5735], ["Ge", 0.3902, 0.0621, 0.0371], ["O", 0.5216, 0.5938, 0.4621], ["N", 0.3054, 0.6538, 0.0789], ["O", 0.1898, 0.3376, 0.468], ["O", 0.1215, 0.5454, 0.355], ["Ge", 0.8082, 0.597, 0.8353], ["O", 0.2007, 0.6515, 0.8124], ["O", 0.8733, 0.3604, 0.6449], ["Ge", 0.764, 0.4543, 0.3555], ["Ge", 0.8248, 0.7624, 0.3692], ["O", 0.3309, 0.5075, 0.431], ["O", 0.8564, 0.9204, 0.1713], ["O", 0.4998, 0.8102, 0.5886], ["O", 0.5754, 0.3308, 0.8681], ["Ge", 0.3694, 0.8758, 0.6013], ["Ge", 0.7498, 0.1926, 0.346], ["O", 0.029, 0.4027, 0.798], ["O", 0.2442, 0.0975, 0.084], ["O", 0.4523, 0.9181, 0.0212], ["O", 0.7283, 0.4784, 0.8091], ["O", 0.2296, 0.9768, 0.2883], ["Ge", 0.1613, 0.0748, 0.2081], ["O", 0.5292, 0.3883, 0.3715], ["Ge", 0.2447, 0.55, 0.718], ["O", 0.0864, 0.7095, 0.0011], ["Ge", 0.1079, 0.1513, 0.9963], ["O", 0.456, 0.9885, 0.3884], ["O", 0.6268, 0.944, 0.2406], ["Ge", 0.8508, 0.7534, 0.6292], ["O", 0.2463, 0.1441, 0.7113], ["O", 0.8021, 0.8947, 0.4228], ["O", 0.7969, 0.2194, 0.4806], ["Ge", 0.4839, 0.3436, 0.0276], ["O", 0.4064, 0.8361, 0.2176], ["Ge", 0.9942, 0.5828, 0.2997], ["O", 0.3756, 0.4398, 0.025], ["N", 0.5381, 0.8297, 0.8292], ["Ge", 0.2107, 0.9626, 0.4327], ["O", 0.9793, 0.5605, 0.1584], ["Ge", 0.0012, 0.9529, 0.5676], ["O", 0.6436, 0.0402, 0.5437], ["O", 0.9005, 0.4969, 0.3689], ["N", 0.0427, 0.0633, 0.1216], ["N", 0.364, 0.0441, 0.8879], ["O", 0.8532, 0.1086, 0.2949], ["O", 0.1324, 0.4932, 0.9843], ["O", 0.7408, 0.7438, 0.2537], ["Ge", 0.3325, 0.1857, 0.8499], ["Ge", 0.6699, 0.4093, 0.1413], ["Ge", 0.1399, 0.3778, 0.8913], ["Ge", 0.5344, 0.0877, 0.4618], ["O", 0.7926, 0.6829, 0.4953], ["Ge", 0.3962, 0.8964, 0.8577], ["O", 0.8762, 0.0232, 0.5899], ["N", 0.2068, 0.2422, 0.9074], ["Ge", 0.3949, 0.7854, 0.0784], ["O", 0.0989, 0.9783, 0.6694], ["O", 0.3622, 0.2498, 0.3014], ["O", 0.1444, 0.194, 0.2908], ["Ge", 0.1944, 0.4848, 0.4643], ["Ge", 0.4559, 0.5133, 0.3601], ["O", 0.7628, 0.325, 0.2821], ["N", 0.7716, 0.367, 0.0378], ["Ge", 0.8991, 0.0586, 0.164], ["O", 0.6917, 0.8525, 0.0309], ["O", 0.7186, 0.7036, 0.8697]]}, "structure_after_r2scan": {"lattice_angstrom": [[11.996, 0.124, 0.312], [0.124, 12.501, -0.118], [0.312, -0.118, 11.798]], "sites_fractional": [["N", 0.7274, 0.8416, 0.6476], ["O", 0.451, 0.5563, 0.2281], ["N", 0.5137, 0.7008, 0.0396], ["O", 0.0858, 0.0608, 0.8893], ["N", 0.5571, 0.3177, 0.1473], ["O", 0.0642, 0.9757, 0.4397], ["O", 0.9049, 0.5727, 0.9338], ["Ge", 0.9391, 0.2972, 0.7534], ["O", 0.5851, 0.4977, 0.0399], ["O", 0.9678, 0.7083, 0.3356], ["O", 0.4854, 0.4305, 0.6525], ["N", 0.6087, 0.6315, 0.6624], ["O", 0.4222, 0.2316, 0.7411], ["N", 0.8494, 0.619, 0.6809], ["Ge", 0.0183, 0.5771, 0.0218], ["O", 0.2522, 0.1173, 0.4827], ["Ge", 0.7343, 0.5754, 0.5883], ["Ge", 0.4859, 0.9528, 0.2447], ["O", 0.1566, 0.5311, 0.6044], ["O", 0.4685, 0.0705, 0.1639], ["O", 0.2521, 0.4235, 0.7953], ["Ge", 0.5091, 0.2712, 0.2857], ["Ge", 0.6099, 0.7688, 0.9468], ["Ge", 0.4872, 0.5662, 0.6081], ["Ge", 0.5897, 0.7802, 0.6881], ["O", 0.8219, 0.1491, 0.0718], ["Ge", 0.7316, 0.8682, 0.1612], ["O", 0.0135, 0.1848, 0.6956], ["O", 0.3168, 0.8646, 0.7422], ["Ge", 0.7526, 0.9464, 0.5433], ["Ge", 0.8725, 0.2666, 0.007], ["Ge", 0.2223, 0.6847, 0.9623], ["O", 0.3614, 0.6112, 0.6708], ["O", 0.4239, 0.0119, 0.614], ["O", 0.4553, 0.1941, 0.5213], ["O", 0.4241, 0.2153, 0.9848], ["Ge", 0.4456, 0.5697, 0.0769], ["O", 0.291, 0.815, 0.9553], ["N", 0.6049, 0.1701, 0.339], ["O", 0.6566, 0.2764, 0.6763], ["Ge", 0.2444, 0.2322, 0.3875], ["N", 0.2694, 0.8573, 0.4996], ["Ge", 0.5286, 0.3255, 0.7307], ["N", 0.8265, 0.2656, 0.8561], ["N", 0.0189, 0.284, 0.0029], ["Ge", 0.7231, 0.3716, 0.8927], ["O", 0.9733, 0.8082, 0.587], ["O", 0.6942, 0.514, 0.2536], ["N", 0.7184, 0.4507, 0.5086], ["Ge", 0.3483, 0.1292, 0.6007], ["Ge", 0.1053, 0.0925, 0.7483], ["Ge", 0.7571, 0.3258, 0.5781], ["Ge", 0.3959, 0.0584, 0.0393], ["O", 0.5216, 0.5865, 0.4629], ["N", 0.3079, 0.6525, 0.0825], ["O", 0.1873, 0.3356, 0.4735], ["O", 0.1249, 0.5327, 0.3547], ["Ge", 0.81, 0.5972, 0.8317], ["O", 0.1943, 0.6443, 0.8228], ["O", 0.8796, 0.3587, 0.6392], ["Ge", 0.7683, 0.4483, 0.3571], ["Ge", 0.8306, 0.756, 0.3585], ["O", 0.3314, 0.4981, 0.4404], ["O", 0.8592, 0.9325, 0.1499], ["O", 0.4967, 0.8088, 0.5823], ["O", 0.5716, 0.3418, 0.8788], ["Ge", 0.3675, 0.8789, 0.6018], ["Ge", 0.7524, 0.1981, 0.3456], ["O", 0.0336, 0.3927, 0.7924], ["O", 0.254, 0.0949, 0.0876], ["O", 0.4416, 0.9136, 0.0206], ["O", 0.73, 0.4828, 0.8066], ["O", 0.2306, 0.9796, 0.2829], ["Ge", 0.1625, 0.0776, 0.2086], ["O", 0.5282, 0.3855, 0.3716], ["Ge", 0.2411, 0.5439, 0.7245], ["O", 0.0821, 0.7015, 0.0176], ["Ge", 0.1026, 0.1617, 0.9972], ["O", 0.4537, 0.9976, 0.3854], ["O", 0.6304, 0.9326, 0.251], ["Ge", 0.8474, 0.7512, 0.6221], ["O", 0.2464, 0.1394, 0.7156], ["O", 0.8121, 0.8853, 0.4149], ["O", 0.7885, 0.2202, 0.4852], ["Ge", 0.4795, 0.3413, 0.0212], ["O", 0.4055, 0.84, 0.2222], ["Ge", 0.9984, 0.572, 0.3014], ["O", 0.3843, 0.4471, 0.017], ["N", 0.5343, 0.8268, 0.8282], ["Ge", 0.2122, 0.9625, 0.4301], ["O", 0.9704, 0.5481, 0.1602], ["Ge", 0.9973, 0.9471, 0.5695], ["O", 0.6455, 0.0371, 0.5295], ["O", 0.9022, 0.4932, 0.3751], ["N", 0.0452, 0.0772, 0.1219], ["N", 0.3772, 0.0447, 0.8873], ["O", 0.8529, 0.1044, 0.2991], ["O", 0.1273, 0.4864, 0.9862], ["O", 0.7612, 0.7471, 0.2331], ["Ge", 0.336, 0.1816, 0.8579], ["Ge", 0.6619, 0.4267, 0.1392], ["Ge", 0.1365, 0.3723, 0.8936], ["Ge", 0.54, 0.0895, 0.4501], ["O", 0.7905, 0.6809, 0.4869], ["Ge", 0.3926, 0.8956, 0.8622], ["O", 0.8688, 0.0147, 0.59], ["N", 0.2094, 0.2443, 0.9175], ["Ge", 0.3895, 0.7835, 0.0827], ["O", 0.0923, 0.9749, 0.6719], ["O", 0.3646, 0.2454, 0.2991], ["O", 0.1445, 0.193, 0.296], ["Ge", 0.1921, 0.4779, 0.4694], ["Ge", 0.4566, 0.5089, 0.3616], ["O", 0.7728, 0.3239, 0.2825], ["N", 0.7697, 0.3787, 0.0367], ["Ge", 0.8981, 0.0663, 0.159], ["O", 0.6866, 0.8612, 0.025], ["O", 0.723, 0.7049, 0.8698]]}, "run_times": ["r²SCAN and HSE06 on the channel's crystal in our DFT code (4 atoms): 11 s on 16 vCPUs (Intel Xeon).", "melt, quench and vibrations of the glass with PET-MAD, 6 runs (118 atoms): 2,355 to 3,164 s each on 4 vCPUs (AMD EPYC, Intel Xeon).", "r²SCAN relaxation of the glass in our DFT code, 6 runs (118 atoms): 177 to 550 s each on 16 vCPUs (AMD EPYC, Intel Xeon).", "levels of the glass in our DFT code, once with HSE06 and twice with dielectric-dependent PBE0, 6 runs (118 atoms): 454 to 1,623 s each on 16 vCPUs (AMD EPYC, Intel Xeon).", "melt and quench of the insulator on the channel with PET-MAD, 10 runs (300 atoms): 573 to 1,973 s each on 16 vCPUs (AMD EPYC, Intel Xeon).", "r²SCAN relaxation of the stack in our DFT code, 10 runs (390 atoms): 451 to 2,076 s each on 16 vCPUs (AMD EPYC, Intel Xeon)."]}